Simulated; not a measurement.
{"formula": "LaCe2RhPd2Pb3", "space_group": "Amm2", "property": "magnetic ground state among collinear orders", "method": {"name": "r²SCAN", "program": "dft", "known_error": "On compounds of Ce, Yb and the actinides in our tests, it told rightly whether a magnet has a net moment or is an antiferromagnet in 29 of 41, and gave moments to 30 of 43 that have no magnetic order. Its competing phases and elements may have used any of our builds. Put on one zero, their energies agreed within 0.13 meV per atom in nine of ten, but about one magnetic run in fifty ended in another state."}, "notes": ["The moments are spins alone, and a site's is that within a sphere whose radius is about 0.4 of its atom's shortest bond.", "r²SCAN leaves the 4f electron of trivalent Ce at the Fermi level, which can make an insulator a metal. A partly filled 4f shell has several states in r²SCAN, and a calculation can end in one that is up to 0.1 eV per atom above the lowest.", "r²SCAN can give a metal moments that are too large, or that the real one lacks, and can choose the wrong order.", "The moment on Ce is the spin alone, without the orbital moment, which opposes the spin and is usually larger."], "caution": "Some of these results are doubtful; see the notes after them.", "structure": {"cell": {"a": 4.167, "b": 13.44, "c": 7.781}, "sites": [["La", "2a", 0, 0, 0], ["Ce", "4d", 0, 0.2037, 0.3885], ["Rh", "2a", 0, 0, 0.5883], ["Pd", "4e", 0.5, 0.1679, 0.0925], ["Pb", "2b", 0.5, 0, 0.3393], ["Pb", "4e", 0.5, 0.1269, 0.7175]], "relaxed_in": "r²SCAN", "starting_structure": "a calculated one from the Open Quantum Materials Database"}, "values": {"magnetic_order": "antiferromagnetic", "kind_of_order_is_decided_in_this_method": false, "net_moment_μB_per_formula_unit": 0.0, "site_moments_μB": {"Ce": [0.98, -0.98]}, "list_of_orders": [{"order": "the ground state's order (spins opposed in none of the Ce–Ce pairs at 4.10 Å, all at 4.15 Å and none at 5.44 Å)", "energy_meV_per_magnetic_atom": -3.0}, {"order": "spins opposed in half of the Ce–Ce pairs at 4.10 Å, all at 4.15 Å and none at 5.44 Å", "energy_meV_per_magnetic_atom": -2.7}, {"order": "spins opposed in 1/4 of the Ce–Ce pairs at 4.10 Å, half at 4.15 Å and all at 5.44 Å", "energy_meV_per_magnetic_atom": -2.5}, {"order": "spins opposed in none of the Ce–Ce pairs at 4.10 Å, all at 4.15 Å and all at 5.44 Å", "energy_meV_per_magnetic_atom": -2.5}, {"order": "spins opposed in all of the Ce–Ce pairs at 4.10 Å, all at 4.15 Å and none at 5.44 Å", "energy_meV_per_magnetic_atom": -1.9}, {"order": "parallel spins", "energy_meV_per_magnetic_atom": 0}]}, "ground_state": {"method": "r²SCAN", "program": "dft", "energy_above_hull_meV_per_atom": 0}, "notes_on_the_results": {"notes": ["By their coarse meshes of k-points, the list's energies can be several meV off.", "The magnetic order is undecided, since the lowest states are too close to rank with confidence. One of them has a net moment of 2.0 μB per formula unit, and the values are for another. Spins are parallel out to 4.08 Å, and opposed in all of the Ce–Ce pairs at 4.17 Å and in none at 5.48 Å. The spins form alternating (100) layers, 4.2 Å apart.", "This is the lowest state found from 14 collinear starts. The list's distances and energies, per Ce, are from rougher runs with fewer k-points, on the structure relaxed from parallel spins. With the two compared states relaxed and with the full k-points, this state lies 1.7 meV per Ce below parallel spins. The list leaves out further states, from −1.8 up.", "Its bands and formation energy have no values with spin–orbit coupling, since the further runs for that didn't find the crystal's magnetic state again.", "The sizes of their spin moments in μB with the coupling, and in brackets without it, are: Ce 0.97 (0.99)."]}}